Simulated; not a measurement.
{"material": "amorphous SiO₂/largely crystalline HfO₂ with an oxide layer of 75% Ti and 25% Pr", "family": "dipole layers between amorphous silica and largely crystalline hafnia", "design": {"dopant": "Ti", "codopant": "Pr", "share": 25}, "added_cations_1e14_per_cm2": {"Pr": 1.81, "Ti": 5.44}, "method": "Learned potentials made this structure. NEP89 quenched the two films, and PET-MAD relaxed them, and then, with every mass set to 25 u, melted the middle of the stack at 5000 K, held it at 3200 K for 4.5 ps, cooled it to 1400 K in 9 ps and then to 100 K, and relaxed it. r²SCAN in our DFT code at 500 eV (PAW, Γ point, dipole correction) then relaxed it for up to 12 steps, towards 0.12 eV/Å. Atoms tagged 0 stayed where the potentials put them, and those tagged 2 moved as one body. The undoped stacks' and crystalline oxides' values were calculated beforehand in our DFT code, with the same PAW files. A threshold shift is the vacuum step of a blank, which is the same stack with a layer of HfO₂, less this stack's. The learned potential is poor for open 4f shells, so it melted La in place of Pr, and only the DFT relaxation tells the two apart. There Pr is trivalent, with its 4f electrons held in the core, so their levels are left out of the gap.", "check_against_measurements": "This method missed its check: for six elements, differences between mean shifts were 0.32 V off, where 0.25 was allowed and predicting no change gives 0.44. That supports a large change's direction, and not its size. The other quantities are unchecked. No measured shift was compared for Pr. Measured with Ti alone, in other stacks: about +0.25 V for 1 nm of its oxide (Maeng et al., Applied Physics Letters 96, 082905, 2010).", "limits": "There is no silicon channel, gate metal or fixed charge, and the layer was put at the interface by hand. The potentials have no explicit long-range electrostatics. PET-MAD's energies favour large dipoles more than r²SCAN's do, so it probably exaggerates differences between layers. The slab's free faces can set its gap. The melt's height is fixed by an assumed volume for each oxide, which the added thickness mostly repeats.", "note": "This is one small glass. Its step scatters from glass to glass by 0.6 to 1.2 V, depending on the layer, so only the mean of many is a prediction. A state's shares are as our DFT code divides it among the atoms, and another division would give other shares.", "caution": "Some of these results are doubtful; see the notes after them.", "zero_of_the_shifts": "The blank only adds HfO₂ to HfO₂, which should shift nothing, yet its vacuum step lies 0.26 ± 0.05 V from that of the stack with no layer, for an unknown cause. So the zero of these shifts is unsure by about that much, and those from the blank were mostly more negative than the measured ones. This layer's mean shift is negative from the blank and positive from the stack with no layer, so the calculation doesn't show which way it moves a threshold.", "threshold_shift_of_all_cells_V": {"mean": -0.144, "standard_error": 0.068, "cells": 127, "mean_from_the_stack_with_no_layer": 0.122}, "r2SCAN": {"vacuum_step_hafnia_less_silica_eV": -1.905, "slab_gap_eV": 3.173, "highest_filled_state_shares": {"O": 0.94, "Si": 0.05, "Hf": 0.0, "Ti": 0.01, "Pr": 0.0}, "lowest_empty_state_shares": {"O": 0.21, "Si": 0.01, "Hf": 0.01, "Ti": 0.75, "Pr": 0.02}, "threshold_shift_V": 0.312, "largest_force_left_eV_per_angstrom": 0.32, "dopants": {"Pr": {"effective_coordination_number": 4.95, "oxygen_bond_angstrom": 2.433, "share_of_its_oxygens_on_Si": 0.42, "share_of_its_oxygens_on_Hf": 0.42}, "Ti": {"effective_coordination_number": 4.15, "oxygen_bond_angstrom": 1.855, "share_of_its_oxygens_on_Si": 0.35, "share_of_its_oxygens_on_Hf": 0.3}}, "Si_O_Si_bridges": 44, "oxygens_on_one_Si": 9, "O_O_bonds": 0}, "structure_from_the_learned_potentials": {"cell_angstrom": [10.5, 10.5, 29.0], "elements": "O O O Si O O Si O O Si Si Si O O Si Si O Si O Si O Si Si Si O O Si O Si O O O Si Si O O Si O O Si O O Si O O O O O O O O O O Si O Si Si O O Si O O O O O O O O Si O O O O O O O Hf Hf Hf Hf Hf Hf O Hf O Hf O O O O Hf O Hf O O O Hf O O Hf O O O O O O Hf Hf O O O O Hf Hf O O O O O O O O O O Hf O O O O O Hf Hf Hf Hf O Hf O Hf O O O O O Hf Ti O O Pr O Ti O Ti O O O O Pr Ti O O Ti O O O Ti O O", "tags": "10010000100000111011110111110010001010000100001011110011000110000111010121122221211111121222112222112211111121212121211121222121221122221212122111111111111111111111111", "positions_angstrom": [[4.181, 7.796, 14.869], [1.394, 6.51, 7.464], [8.62, 4.161, 5.207], [0.432, 6.902, 11.194], [8.257, 10.079, 8.746], [5.277, 7.773, 5.678], [3.845, 8.242, 6.246], [9.301, 0.424, 6.645], [5.241, 8.194, 10.264], [4.896, 7.31, 8.957], [1.675, 0.043, 8.832], [8.517, 4.153, 8.335], [9.757, 8.275, 7.378], [2.667, 0.768, 7.795], [8.31, 10.233, 10.436], [7.057, 2.617, 11.098], [2.416, 9.176, 13.194], [6.628, 7.547, 6.532], [4.14, 5.985, 9.504], [3.391, 0.976, 11.071], [10.02, 5.669, 11.748], [5.838, 5.204, 12.294], [4.367, 3.67, 6.249], [6.397, 7.92, 11.408], [0.224, 8.134, 12.232], [6.722, 6.302, 11.425], [9.494, 4.287, 11.069], [2.274, 0.162, 16.151], [2.022, 5.938, 6.081], [6.277, 7.185, 8.099], [9.83, 10.359, 11.048], [3.202, 4.806, 6.115], [3.911, 0.792, 6.785], [8.727, 9.536, 7.296], [4.12, 1.866, 9.949], [3.847, 7.892, 7.85], [1.976, 4.107, 14.737], [3.892, 2.138, 5.827], [4.679, 3.568, 7.839], [0.535, 7.675, 8.184], [0.061, 2.708, 6.375], [0.314, 3.344, 10.952], [7.195, 4.681, 5.877], [7.486, 8.92, 6.464], [1.434, 8.998, 8.428], [0.747, 5.16, 5.365], [9.943, 8.204, 15.616], [3.81, 9.864, 6.004], [0.019, 7.194, 9.648], [7.399, 0.992, 11.056], [7.66, 8.847, 11.021], [2.393, 1.907, 11.971], [7.202, 4.192, 7.415], [10.064, 4.243, 6.026], [6.146, 5.45, 13.863], [3.287, 5.635, 10.841], [5.148, 2.332, 8.767], [7.341, 6.294, 5.816], [0.371, 0.977, 8.631], [1.746, 3.382, 11.721], [2.181, 0.013, 10.392], [2.702, 7.331, 5.492], [9.688, 4.899, 7.478], [8.979, 2.593, 8.451], [5.714, 4.137, 5.399], [2.039, 6.617, 11.152], [2.717, 4.145, 10.673], [8.653, 4.814, 9.771], [9.943, 1.676, 7.5], [4.287, 5.665, 12.102], [5.21, 1.019, 7.78], [5.798, 8.246, 12.89], [9.879, 0.852, 23.793], [1.136, 9.503, 18.193], [9.657, 1.898, 19.546], [1.13, 3.245, 21.777], [2.883, 4.662, 22.259], [1.13, 1.999, 23.365], [8.136, 7.244, 23.368], [9.908, 5.687, 18.497], [6.382, 4.663, 22.258], [8.086, 3.182, 19.697], [6.549, 1.886, 19.441], [8.129, 8.291, 19.635], [8.196, 10.163, 14.3], [2.85, 0.366, 18.266], [2.838, 7.046, 20.002], [8.141, 8.493, 21.786], [6.087, 5.833, 16.337], [1.132, 5.772, 21.978], [9.883, 9.908, 22.271], [1.134, 8.494, 21.785], [1.116, 2.951, 19.605], [8.202, 6.864, 18.125], [9.886, 8.54, 23.748], [2.881, 8.542, 23.741], [8.131, 1.997, 23.363], [2.88, 3.295, 23.734], [4.512, 6.802, 18.194], [6.381, 5.767, 18.348], [9.88, 3.293, 23.739], [4.631, 0.524, 21.975], [9.87, 9.62, 20.12], [1.064, 2.845, 15.307], [6.388, 9.661, 20.051], [8.161, 4.36, 18.092], [4.586, 8.235, 19.667], [2.861, 5.622, 18.527], [4.633, 5.776, 21.97], [1.113, 4.362, 18.212], [6.379, 3.293, 23.729], [4.924, 0.006, 14.514], [2.88, 9.91, 22.268], [6.173, 0.278, 18.216], [2.886, 6.099, 23.787], [6.348, 4.407, 20.078], [8.134, 0.52, 21.979], [9.87, 4.415, 20.124], [6.67, 2.274, 14.098], [4.596, 4.288, 18.08], [2.881, 0.854, 23.79], [9.842, 0.404, 16.367], [1.129, 0.522, 21.98], [4.629, 3.25, 21.775], [6.381, 9.911, 22.267], [6.828, 0.906, 16.455], [6.383, 6.1, 23.786], [2.876, 1.851, 19.811], [8.137, 3.245, 21.777], [8.134, 5.773, 21.975], [10.046, 0.268, 18.381], [4.622, 2.949, 19.569], [4.63, 2.0, 23.359], [4.634, 7.246, 23.365], [9.882, 6.098, 23.791], [9.883, 4.66, 22.263], [4.357, 0.033, 11.896], [1.133, 7.245, 23.37], [2.908, 4.352, 20.107], [6.384, 8.542, 23.739], [2.885, 9.629, 20.072], [4.632, 8.498, 21.783], [6.379, 0.853, 23.788], [1.158, 8.195, 19.703], [5.856, 7.09, 14.962], [4.563, 9.532, 18.088], [4.538, 1.563, 17.974], [1.688, 7.838, 15.26], [6.988, 8.286, 15.675], [4.249, 9.332, 13.385], [6.387, 7.167, 19.85], [8.601, 9.288, 15.83], [1.174, 6.829, 18.044], [3.521, 3.726, 14.972], [8.407, 3.292, 11.717], [1.14, 1.567, 18.075], [5.56, 3.602, 15.604], [0.741, 9.906, 12.247], [8.183, 9.699, 18.052], [0.477, 0.3, 13.762], [6.674, 0.635, 14.644], [1.63, 4.147, 13.124], [9.908, 7.095, 19.932], [5.954, 3.631, 11.832], [0.88, 1.04, 15.458], [1.661, 5.58, 15.347], [6.507, 2.771, 9.545]]}, "structure_after_r2SCAN": {"cell_angstrom": [10.5, 10.5, 29.0], "elements": "O O O Si O O Si O O Si Si Si O O Si Si O Si O Si O Si Si Si O O Si O Si O O O Si Si O O Si O O Si O O Si O O O O O O O O O O Si O Si Si O O Si O O O O O O O O Si O O O O O O O Hf Hf Hf Hf Hf Hf O Hf O Hf O O O O Hf O Hf O O O Hf O O Hf O O O O O O Hf Hf O O O O Hf Hf O O O O O O O O O O Hf O O O O O Hf Hf Hf Hf O Hf O Hf O O O O O Hf Ti O O Pr O Ti O Ti O O O O Pr Ti O O Ti O O O Ti O O", "tags": "10010000100000111011110111110010001010000100001011110011000110000111010121122221211111121222112222112211111121212121211121222121221122221212122111111111111111111111111", "positions_angstrom": [[3.983, 7.755, 14.494], [1.394, 6.51, 7.464], [8.62, 4.161, 5.207], [0.338, 6.903, 11.176], [8.257, 10.079, 8.746], [5.277, 7.773, 5.678], [3.845, 8.242, 6.246], [9.301, 0.424, 6.645], [5.178, 8.344, 10.167], [4.896, 7.31, 8.957], [1.675, 0.043, 8.832], [8.517, 4.153, 8.335], [9.757, 8.275, 7.378], [2.667, 0.768, 7.795], [8.317, 10.224, 10.377], [6.911, 2.514, 11.332], [2.321, 9.179, 12.989], [6.628, 7.547, 6.532], [4.106, 6.015, 9.504], [3.351, 1.075, 11.045], [9.967, 5.656, 11.756], [5.787, 5.325, 11.984], [4.367, 3.67, 6.249], [6.373, 7.992, 11.229], [0.15, 8.091, 12.275], [6.626, 6.388, 11.065], [9.394, 4.255, 11.125], [2.014, -0.194, 15.615], [2.022, 5.938, 6.081], [6.277, 7.185, 8.099], [9.879, 10.25, 10.862], [3.202, 4.806, 6.115], [3.911, 0.792, 6.785], [8.727, 9.536, 7.296], [3.991, 1.939, 9.872], [3.847, 7.892, 7.85], [2.249, 3.985, 14.59], [3.892, 2.138, 5.827], [4.679, 3.568, 7.839], [0.535, 7.675, 8.184], [0.061, 2.708, 6.375], [0.212, 3.29, 11.084], [7.195, 4.681, 5.877], [7.486, 8.92, 6.464], [1.434, 8.998, 8.428], [0.747, 5.16, 5.365], [9.718, 8.001, 15.095], [3.81, 9.864, 6.004], [-0.039, 7.199, 9.632], [7.51, 0.934, 11.056], [7.697, 8.822, 10.947], [2.422, 2.027, 11.987], [7.202, 4.192, 7.415], [10.064, 4.243, 6.026], [6.356, 5.53, 13.49], [3.199, 5.707, 10.808], [5.148, 2.332, 8.767], [7.341, 6.294, 5.816], [0.371, 0.977, 8.631], [1.698, 3.457, 11.718], [2.132, 0.071, 10.415], [2.702, 7.331, 5.492], [9.688, 4.899, 7.478], [8.979, 2.593, 8.451], [5.714, 4.137, 5.399], [1.964, 6.696, 11.135], [2.575, 4.244, 10.609], [8.645, 4.779, 9.784], [9.943, 1.676, 7.5], [4.221, 5.816, 12.056], [5.21, 1.019, 7.78], [5.748, 8.252, 12.715], [9.464, 0.706, 23.116], [0.741, 9.367, 17.614], [9.318, 1.786, 18.894], [0.715, 3.099, 21.1], [2.468, 4.516, 21.582], [0.715, 1.854, 22.688], [7.721, 7.098, 22.691], [9.476, 5.561, 17.858], [5.967, 4.517, 21.581], [7.7, 3.022, 19.022], [6.197, 1.721, 18.727], [7.706, 8.173, 18.983], [7.945, 10.005, 13.787], [2.513, 0.168, 17.69], [2.424, 6.882, 19.235], [7.726, 8.348, 21.109], [5.81, 5.737, 15.825], [0.717, 5.627, 21.301], [9.468, 9.762, 21.594], [0.719, 8.348, 21.108], [0.748, 2.824, 18.932], [7.772, 6.721, 17.541], [9.471, 8.395, 23.071], [2.466, 8.397, 23.064], [7.716, 1.851, 22.686], [2.465, 3.149, 23.057], [4.142, 6.654, 17.541], [5.942, 5.618, 17.819], [9.466, 3.147, 23.062], [4.216, 0.378, 21.298], [9.422, 9.479, 19.476], [1.275, 2.762, 15.075], [6.006, 9.554, 19.323], [7.722, 4.176, 17.394], [4.181, 8.075, 18.993], [2.458, 5.437, 17.653], [4.218, 5.631, 21.293], [0.622, 4.208, 17.552], [5.964, 3.148, 23.052], [4.84, -0.134, 14.405], [2.465, 9.765, 21.59], [5.808, 0.169, 17.46], [2.471, 5.954, 23.11], [5.967, 4.229, 19.452], [7.719, 0.375, 21.302], [9.424, 4.29, 19.466], [6.463, 2.016, 13.004], [4.294, 4.127, 17.428], [2.466, 0.708, 23.113], [9.557, 0.264, 15.781], [0.714, 0.376, 21.303], [4.214, 3.104, 21.098], [5.966, 9.766, 21.59], [6.606, 1.225, 15.798], [5.968, 5.954, 23.109], [2.466, 1.685, 19.174], [7.722, 3.099, 21.1], [7.719, 5.628, 21.298], [9.675, 0.139, 17.791], [4.224, 2.8, 18.898], [4.215, 1.854, 22.682], [4.22, 7.101, 22.688], [9.467, 5.952, 23.114], [9.468, 4.514, 21.586], [4.341, 0.101, 11.82], [0.718, 7.099, 22.692], [2.496, 4.191, 19.347], [5.969, 8.396, 23.062], [2.516, 9.464, 19.435], [4.218, 8.353, 21.106], [5.964, 0.708, 23.11], [0.763, 7.992, 19.045], [5.687, 7.073, 14.565], [4.208, 9.376, 17.419], [4.155, 1.382, 17.368], [1.531, 7.766, 14.805], [6.735, 8.277, 15.365], [4.134, 9.285, 13.188], [5.97, 7.035, 19.279], [8.429, 9.134, 15.315], [0.708, 6.701, 17.349], [3.761, 3.484, 14.482], [8.258, 3.368, 11.828], [0.798, 1.407, 17.349], [5.856, 3.58, 14.94], [0.71, 9.889, 12.045], [7.833, 9.614, 17.364], [0.345, 0.408, 13.436], [6.513, 0.56, 14.067], [1.662, 4.33, 13.085], [9.5, 6.955, 19.298], [5.768, 3.793, 11.576], [0.743, 1.002, 15.167], [2.151, 5.364, 15.507], [6.469, 2.599, 9.655]]}, "notes_on_the_results": {"known_limit": "Where our DFT code holds a lanthanide's 4f shell in the core, it uses pslibrary's PAW files with an added f projector. That projector was set by agreement with VASP, so a repeat in VASP isn't wholly independent. "}, "run_times": ["melt and quench of 2 cells with the learned potential PET-MAD, 64 runs (167 atoms): 2,218 to 6,392 s each on 4 vCPUs (AMD EPYC, Intel Xeon).", "r²SCAN relaxation in our DFT code, 128 runs (167 atoms): 130 to 1,013 s each on 16 vCPUs (AMD EPYC, Intel Xeon).", "HSE06 single point in our DFT code, 4 runs (167 atoms): 500 to 757 s each on 16 vCPUs (AMD EPYC)."]}